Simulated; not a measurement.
{"material": "amorphous Nb₇₉Ti₂₁ oxide", "family": "optical oxide films and glasses", "design": {"base": "Nb", "second": "Ti", "second_percent": 21, "third": null, "third_percent": 0, "fourth": null, "fourth_percent": 0}, "nominal_atomic_percent": {"Nb": 23.27, "O": 70.54, "Ti": 6.19}, "method": "One cell of this glass, which learned potentials quenched from the melt and DFT then relaxed. One cell's values scatter about the glass's. Springs kept the hot anions from pairing. So fast a quench leaves more disorder than a real glass has, and the composition may really crystallise or unmix. VASP then calculated the cells in r²SCAN+rVV10 at one k-point, without spin. A cell counts as relaxed if no force is over 0.15 eV/Å. A learned potential proposes how the ions follow a strain or a field, and directions in which it slides are pinned. That can leave one cell's modulus a fifth too high. The moduli are Voigt's averages, an upper bound. Neighbours are counted within 1.32 times the cation's usual distance to its three nearest anions, and their means are over the cations. The mean bond length averages each kind of bond's median. The formation energy is from the elements' crystals and molecules, whose runs had their own cutoff and k-meshes, with no correction. The electrons' responses are plain r²SCAN's. The spectrum is of independent electrons on a finer mesh, with the empty bands raised by HSE06's shift. Tauc's line is fitted where α is 30,000 to 200,000 per cm, and no gap is given where it ends well below the cells' lowest transitions. The index is at 633 nm, from ε∞ in a finite field, with that spectrum's dispersion.", "check_against_measurements": {"summary": "Against measurements on dense films and bulk glasses of oxides and oxynitrides, this method's mean error, and its root-mean-square error in a change, were: density 1% low and 5% (45 cases); Young's modulus 18% low and 21% (29 cases); index 1% high and 3% (34 cases); dielectric constant κ 3% low and 37% (76 cases); Tauc gap 13% low and 23% (31 cases, and 1 with no value). Over amorphous materials of all sorts, they were 1% high and 2% for 50 bond lengths, and 1% high and 13% for 53 coordination numbers. No formation energy or thermal conductivity was compared.", "properties": {"density": {"bar": "met", "least_change_taken_as_resolved": "12%"}, "Young's modulus": {"bar": "missed, with an error in a change of 21% (23% among films), against a bar of 11% and 64% for predicting no change", "least_change_taken_as_resolved": "26%"}, "refractive index": {"bar": "missed, with an error in a change of 4.1% among films, against a bar of 3.5% and 19% for predicting no change", "least_change_taken_as_resolved": "7%"}, "dielectric constant κ": {"bar": "missed, with an error in a change of 37% (45% among films), against a bar of 15% and 90% for predicting no change", "least_change_taken_as_resolved": "57%"}, "Tauc gap": {"bar": "missed, with an error in a change of 23%, against a bar of 9% and 39% for predicting no change", "least_change_taken_as_resolved": "26%"}, "mean bond length": {"bar": "missed, with an error in a change of 2.7% among films, against a bar of 2% and 22% for predicting no change", "least_change_taken_as_resolved": "4%"}, "mean coordination number": {"bar": "missed, with an error in a change of 13% (15% among films), against a bar of 10% and 69% for predicting no change", "least_change_taken_as_resolved": "17%"}}}, "atoms_in_the_cell": {"Nb": 22, "O": 69, "Ti": 7}, "density_g_per_cm3": 4.124, "youngs_modulus_gpa": 81.107, "mean_coordination": 5.448, "mean_bond_length_angstrom": 1.94, "formation_energy_ev_per_atom": -2.93, "static_dielectric_constant": 22.888, "refractive_index": 2.189, "tauc_gap_ev": 4.188, "bulk_modulus_gpa": 56.501, "shear_modulus_gpa": 32.166, "electronic_dielectric_constant": 4.534, "hse06_gap_between_levels_at_gamma_ev": 4.218, "failures": [], "structure_from_the_learned_potential": {"cubic_cell_side_angstrom": 11.206, "positions_angstrom": {"Nb": [[1.942, 9.143, 1.257], [2.812, 2.653, 10.298], [8.781, 6.619, 7.147], [5.5, 4.824, 10.785], [8.259, 10.741, 3.572], [3.945, 7.281, 5.076], [9.123, 7.261, 3.453], [5.698, 1.09, 11.037], [10.031, 11.025, 0.607], [2.845, 1.262, 4.911], [2.752, 7.212, 8.834], [3.936, 10.192, 9.595], [3.06, 4.109, 6.888], [10.019, 10.668, 6.104], [6.311, 3.931, 6.278], [7.099, 2.926, 2.658], [10.621, 9.214, 8.737], [2.372, 5.909, 1.06], [5.556, 7.452, 2.175], [10.939, 1.989, 3.476], [8.476, 2.662, 10.211], [10.18, 4.814, 1.612]], "O": [[5.29, 7.544, 6.412], [10.206, 0.245, 4.306], [1.57, 1.636, 9.278], [8.463, 4.079, 2.683], [7.032, 1.495, 9.737], [2.027, 6.526, 10.308], [1.473, 0.179, 5.991], [7.237, 7.284, 3.073], [3.727, 0.759, 10.45], [0.299, 3.116, 7.452], [4.89, 3.234, 7.211], [4.783, 6.134, 3.49], [2.946, 8.763, 5.939], [9.153, 3.075, 8.647], [0.571, 10.431, 1.202], [3.012, 10.01, 2.449], [0.575, 10.694, 8.3], [2.841, 6.114, 7.369], [4.307, 5.121, 5.603], [9.634, 1.061, 10.53], [3.543, 4.764, 0.139], [1.875, 2.737, 0.525], [4.886, 2.845, 10.639], [7.171, 2.132, 0.928], [5.072, 5.761, 9.239], [10.235, 1.115, 6.979], [6.174, 3.673, 4.364], [9.314, 6.482, 1.661], [6.908, 5.559, 7.116], [5.213, 0.564, 1.651], [4.622, 8.475, 3.791], [0.12, 3.79, 2.89], [7.795, 1.397, 3.557], [10.24, 1.387, 1.887], [7.742, 2.893, 6.506], [3.571, 7.356, 1.334], [5.988, 6.214, 0.761], [3.608, 2.871, 4.382], [0.549, 5.328, 0.801], [1.139, 7.601, 1.744], [9.507, 9.002, 3.32], [10.2, 9.493, 10.526], [7.162, 4.198, 10.323], [5.371, 3.789, 2.062], [10.114, 2.815, 4.97], [5.518, 9.144, 1.494], [9.552, 4.989, 6.825], [10.665, 6.089, 3.82], [7.462, 7.65, 8.316], [10.133, 7.373, 8.223], [8.528, 10.582, 1.566], [2.595, 2.153, 6.71], [3.31, 10.582, 7.945], [4.168, 0.123, 4.438], [2.172, 6.767, 4.535], [2.57, 4.923, 2.759], [1.612, 4.405, 5.568], [2.626, 9.313, 10.653], [0.024, 9.226, 6.208], [6.551, 10.222, 3.593], [8.327, 10.243, 5.446], [9.561, 3.761, 0.248], [1.418, 8.384, 8.3], [8.755, 7.282, 5.444], [1.501, 1.369, 3.583], [9.231, 9.971, 7.87], [5.71, 10.54, 10.157], [4.424, 8.243, 8.942], [2.782, 3.953, 8.742]], "Ti": [[5.856, 7.052, 8.036], [4.834, 10.404, 2.808], [9.819, 3.112, 6.774], [4.423, 4.322, 3.535], [1.8, 9.734, 6.845], [1.17, 5.341, 4.112], [0.95, 1.424, 7.617]]}}, "structure_relaxed_by_dft": {"cubic_cell_side_angstrom": 11.193, "positions_angstrom": {"Nb": [[1.929, 9.155, 1.262], [2.812, 2.666, 10.332], [8.779, 6.613, 7.115], [5.478, 4.824, 10.757], [8.276, 10.739, 3.583], [3.943, 7.236, 5.072], [9.098, 7.273, 3.422], [5.706, 1.091, 11.062], [10.004, 11.028, 0.613], [2.827, 1.244, 4.931], [2.763, 7.198, 8.78], [3.92, 10.208, 9.59], [3.059, 4.079, 6.88], [10.072, 10.658, 6.12], [6.313, 3.929, 6.266], [7.109, 2.935, 2.666], [10.589, 9.167, 8.741], [2.361, 5.9, 1.038], [5.525, 7.448, 2.162], [10.931, 1.987, 3.472], [8.475, 2.673, 10.215], [10.161, 4.846, 1.633]], "O": [[5.295, 7.533, 6.397], [10.212, 0.255, 4.308], [1.572, 1.633, 9.3], [8.477, 4.097, 2.705], [7.026, 1.488, 9.747], [2.08, 6.519, 10.28], [1.415, 0.169, 5.968], [7.222, 7.276, 3.052], [3.728, 0.774, 10.453], [0.315, 3.125, 7.449], [4.879, 3.23, 7.195], [4.789, 6.117, 3.484], [2.935, 8.691, 5.97], [9.159, 3.115, 8.655], [0.55, 10.426, 1.233], [3.025, 10.017, 2.433], [0.523, 10.674, 8.24], [2.823, 6.097, 7.307], [4.309, 5.119, 5.59], [9.648, 1.076, 10.508], [3.52, 4.714, 0.117], [1.868, 2.691, 0.57], [4.892, 2.838, 10.638], [7.193, 2.156, 0.931], [5.026, 5.771, 9.204], [10.202, 1.133, 6.995], [6.178, 3.691, 4.355], [9.289, 6.505, 1.612], [6.914, 5.561, 7.094], [5.237, 0.597, 1.709], [4.612, 8.465, 3.791], [0.138, 3.786, 2.877], [7.789, 1.417, 3.571], [10.206, 1.395, 1.889], [7.738, 2.892, 6.512], [3.568, 7.342, 1.349], [5.959, 6.214, 0.733], [3.633, 2.854, 4.441], [0.555, 5.316, 0.787], [1.144, 7.577, 1.71], [9.504, 9.012, 3.28], [10.184, 9.493, 10.523], [7.134, 4.2, 10.28], [5.354, 3.774, 2.063], [10.119, 2.819, 4.968], [5.513, 9.154, 1.512], [9.541, 4.988, 6.779], [10.628, 6.048, 3.729], [7.477, 7.636, 8.314], [10.14, 7.342, 8.205], [8.481, 10.608, 1.552], [2.58, 2.119, 6.722], [3.258, 10.6, 7.945], [4.158, 0.098, 4.486], [2.174, 6.736, 4.484], [2.588, 4.886, 2.733], [1.605, 4.367, 5.522], [2.624, 9.32, 10.655], [0.04, 9.168, 6.18], [6.566, 10.21, 3.623], [8.378, 10.221, 5.443], [9.533, 3.772, 0.275], [1.408, 8.385, 8.306], [8.757, 7.28, 5.409], [1.514, 1.386, 3.583], [9.218, 9.934, 7.849], [5.685, 10.52, 10.202], [4.408, 8.257, 8.911], [2.777, 3.942, 8.719]], "Ti": [[5.86, 7.065, 8.03], [4.839, 10.395, 2.852], [9.811, 3.107, 6.77], [4.393, 4.307, 3.527], [1.794, 9.708, 6.832], [1.16, 5.301, 4.079], [0.94, 1.424, 7.649]]}}, "run_times": ["melt and quench on the learned potential PET-MAD-S 1.6 (with VASP's single points, to correct its pressure), 6 runs (98 to 102 atoms): 8,250 to 10,316 s each on 4 vCPUs (AMD EPYC, Intel Xeon).", "r²SCAN+rVV10 relaxation in VASP, 6 runs (98 to 102 atoms): 716 to 2,489 s each on 16 vCPUs (AMD EPYC, Intel Xeon).", "r²SCAN response to a field in VASP, 4 runs (98 to 102 atoms): 3,733 to 5,244 s each on 16 vCPUs (AMD EPYC).", "r²SCAN response to a field in VASP (again, by damped steps, as the Born charges had missed their sum rule), 2 runs (102 atoms): 3,082 to 5,556 s each on 16 vCPUs (AMD EPYC, Intel Xeon).", "r²SCAN+rVV10 force constants in VASP, 4 runs (98 to 102 atoms): 794 to 1,407 s each on 16 vCPUs (AMD EPYC).", "r²SCAN+rVV10 elastic constants in VASP, 6 runs (98 to 102 atoms): 1,064 to 1,826 s each on 16 vCPUs (AMD EPYC, Intel Xeon).", "HSE06 levels in VASP, 4 runs (98 to 102 atoms): 271 to 445 s each on 16 vCPUs (AMD EPYC, Intel Xeon).", "r²SCAN optical spectrum in VASP, 4 runs (98 to 102 atoms): 836 to 1,315 s each on 16 vCPUs (AMD EPYC)."]}